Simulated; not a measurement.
{"property": "adsorption energy", "adsorbate": "N2H4", "adsorbate_name": "hydrazine", "adsorbate_formula": "H4N2", "surface": "bare Cu(100)", "definition": "The energy of the slab with one adsorbate, less those of the relaxed clean slab and the free adsorbate, so that a negative one means binding. It has no zero-point, thermal or spin–orbit term.", "method": "Plane-wave PAW DFT, with a dipole correction and Gaussian smearing of 0.2 eV, extrapolated to none. r²SCAN+rVV10 relaxed the slabs at a cutoff of 570 eV with a shifted 2×2 mesh, and their energies are single points with a shifted 4×4 mesh. rev-vdW-DF2, vdW-DF2 and RPBE each relaxed the lowest structure and its references again, with no search of its own (so a looser form may be lower in it) and with the slab scaled to its own lattice, at 510 eV (570 for vdW-DF2). The free adsorbate is in a box, at Γ with 0.01 eV of smearing. The DFT code's cutoffs are the middle of a smooth edge, and its single points have its search for lower electronic states. The slab's runs have no spin.", "slab": "The slab was cut from the bulk crystal, with 4 atomic layers. The lowest 2 are held at the bulk's places. Its cell has 64 Cu, and one adsorbate on one side, which is 0.99 per nm².", "search": "The learned potential PET-MAD with D3 and another learned potential proposed poses from 208 starts and 48 further moves. DFT took a few steps in 10 trials, and went on to relax 3. The search was for the whole molecule, and didn't look for its reactions, whose products may lie much lower. Starts were put in contact, so a barrier may lie between the gas and a structure here.", "known_errors": "Against 16 measured energies of NH₃ and small organic molecules on Cu, Ag, Au and Pt, r²SCAN+rVV10 failed our check. It missed them by 0.22 eV on average (31% of their mean), always binding too strongly, and changes between like cases by 0.22 eV (42%). The other methods' errors in the energies were 11% in rev-vdW-DF2, 34% in vdW-DF2 and 55% in RPBE (4 cases). Against the RPA on its own structures, on Cu, Ru, Mo and TiN, r²SCAN+rVV10 bound molecules more strongly by 0.42 eV on average (44%, in 38 cases), and atoms and radicals by 0.45 eV (12%, in 17). rev-vdW-DF2 did so by 21% and 13%. In 70 random cases, two searches that were at least as thorough as this one differed by over 0.05 eV in five (by up to 1.2 eV, or about 50%), and in a sixth only one of them found a minimum with the molecule whole. So a lower structure is missed in a few per cent or more. In 25 cases, 1.3 to 2 times the area moved the energy by 0.02 eV on average (1%), and 0.19 at most. On ten metallic faces two more held layers moved CO's and O's energies by 0.06 eV on average (2%), and by 0.13 at most.", "adsorption_energy_eV": {"r²SCAN+rVV10": -1.23, "rev-vdW-DF2": -1.02, "vdW-DF2": -0.69, "RPBE": -0.33}, "agreement": "The 4 functionals agree on the sign. They span 0.90 eV, or 73% of r²SCAN+rVV10's value.", "log10_of_the_desorption_rate_per_s": {"about": "Only an estimate, which takes the binding energy for the barrier. Its prefactor of 1e15 per second is assumed, and could be off by two or three powers of ten. Each 0.1 eV of error in the energy is about another, and r²SCAN+rVV10 mostly binds too strongly, so the true rate is probably higher, and may lie outside the range. A reaction may come first.", "150 °C": {"r²SCAN+rVV10": 0, "range_over_the_functionals": [0, 11]}, "300 °C": {"r²SCAN+rVV10": 4, "range_over_the_functionals": [4, 12]}}, "in_r²SCAN+rVV10": {"geometry": {"about": "A bond here is a distance within 0.4 Å of the sum of two covalent radii, or 0.3 Å with H.", "binding": "2 of its N are each bonded to 1 Cu of the surface.", "bonds_to_the_surface": {"adsorbate N (which had bonds to 2 H and 1 N) to surface Cu": {"ang": [2.11, 2.11], "bond_index_ICOBI": [0.16, 0.16]}}, "height_of_its_lowest_N_over_the_outermost_Cu_ang": 2.09, "its_most_changed_bonds_free_and_adsorbed_ang": {"N–N": [[1.434, 1.445]], "N–H": [[1.011, 1.019], [1.011, 1.019], [1.015, 1.021], [1.015, 1.02]]}, "largest_move_in_the_slab_but_for_H_ang": {"Cu": 0.15}, "shortest_distance_to_its_periodic_images_ang": 7.61}, "parts_of_the_energy_eV": {"straining_the_slab": 0.11, "straining_the_adsorbate": 0.11, "joining_the_two_in_those_shapes": -1.45}, "rVV10's_term_within_the_whole_eV": -0.26, "bader_charges_e": {"net_on_the_adsorbate's_atoms": 0.1, "at_its_closest_bonds_before_and_after": {"adsorbate N (which had bonds to 2 H and 1 N)": [-0.69, -0.73], "surface Cu": [-0.02, 0.15]}}, "dipole_of_the_free_adsorbate_debye": 1.91, "work_function_clean_and_covered_eV": [4.66, 3.34], "d_band_centre_of_the_clean_site_from_the_fermi_level_eV": {"Cu": -2.5}, "vibrations": {"about": "Harmonic and unscaled. The slab is fixed but for atoms bonded to the adsorbate (unless 6.5 or more times as heavy as their partner), so some modes are partly the slab's. The zero-point change is with all of it fixed. The adsorbed list has only modes with over 12% of their kinetic energy on the adsorbate. Modes against the surface are rough, and those under 100 cm⁻¹ aren't listed.", "free_per_cm": [3555, 3549, 3451, 3439, 1686, 1671, 1332, 1302, 1119, 990, 799, 427], "adsorbed_per_cm": [3466, 3459, 3363, 3352, 1622, 1612, 1373, 1228, 1088, 1073, 931, 558, 443, 308, 283, 197, 163, 139, 130, 120, 106], "change_of_zero_point_energy_on_adsorption_eV": 0.07}, "other_relaxed_structures": [{"binding": "1 of its N is bonded to 1 Cu of the surface.", "closest_bonds": ["adsorbate N (which had bonds to 2 H and 1 N) to surface Cu, 2.05 Å"], "energy_from_the_same_zero_eV": -1.07}], "structure": {"about": "In Å, from the slab's nearest atom, with z along the outward normal.", "cell_ang": [[10.07, 0.0, 0.0], [0.0, 10.07, 0.0], [0.0, 0.0, 22.0]], "adsorbate": ["N 0.23 -2.02 1.99", "N -0.29 -0.67 1.98", "H 1.24 -1.95 2.03", "H -0.10 -2.55 2.79", "H 0.02 -0.14 2.79", "H -1.31 -0.74 2.00"], "nearest_atoms_of_the_slab": ["Cu 0.00 0.00 0.00", "Cu -0.03 -2.70 0.00", "Cu -2.58 -0.08 -0.15", "Cu 2.55 -2.61 -0.15", "Cu -2.58 -2.61 -0.13", "Cu 2.54 -0.09 -0.13", "Cu -0.02 2.47 -0.12", "Cu -0.01 -5.16 -0.12", "Cu -1.25 -1.35 -1.81", "Cu 1.22 -1.34 -1.81"]}}, "as_the_other_functionals_relaxed_it": {"rev-vdW-DF2": {"lattice_longer_by_percent": 1.3, "bond_from_its_N_to_Cu_ang": 2.13}, "vdW-DF2": {"lattice_longer_by_percent": 5.4, "bond_from_its_N_to_Cu_ang": 2.25}, "RPBE": {"lattice_longer_by_percent": 3.2, "bond_from_its_N_to_Cu_ang": 2.23}}, "orbital_levels_from_the_vacuum_eV": {"about": "An empty level within 1.2 eV of the vacuum is left out.", "r²SCAN+rVV10": {"free_adsorbate": {"highest_filled": -6.03}}}, "runs_below": "They are those on the slab with its adsorbate, and any that ran out of memory. The references' had like inputs, and are left out with their warnings. The first steps were stopped after six on purpose, which the DFT code can call a failure.", "run_times": ["relaxations with a learned potential, and not DFT (70 atoms): 12 s on one shared H100.", "search for poses with the learned potential PET-MAD-S 1.6.0 and D3 (70 atoms): 937 s on 16 vCPUs (Intel Xeon).", "r²SCAN+rVV10 first steps from several poses in the DFT code, 3 runs (70 atoms): 628 to 999 s each on 8 vCPUs (Intel Xeon).", "r²SCAN+rVV10 relaxation (70 atoms): 72 s on 8 vCPUs (AMD EPYC).", "r²SCAN+rVV10 forces at displaced structures, for vibrations, in the DFT code (70 atoms): 4,699 s on 8 vCPUs (Intel Xeon).", "r²SCAN+rVV10 single point, 2 runs (70 atoms): 149 to 399 s each on 16 vCPUs (AMD EPYC).", "rev-vdW-DF2 relaxation (70 atoms): 293 s on 8 vCPUs (Intel Xeon).", "rev-vdW-DF2 single point (70 atoms): 97 s on 16 vCPUs (Intel Xeon).", "vdW-DF2 relaxation (70 atoms): 279 s on 8 vCPUs (Intel Xeon).", "vdW-DF2 single point (70 atoms): 103 s on 16 vCPUs (Intel Xeon).", "RPBE relaxation (70 atoms): 320 s on 8 vCPUs (Intel Xeon).", "RPBE single point (70 atoms): 43 s on 16 vCPUs (AMD EPYC)."]}